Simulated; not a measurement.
{"step": "Ta(CH3O)4(NH)* → Ta(CH3O)4N* + H*", "face": "ε-TaN(10-11)", "about": "Part of a network of reactions for the thermal atomic layer deposition of TaN on itself. The slab was cut from the crystal at rev-vdW-DF2's lattice (a = 5.210, c = 2.913 Å), and is 9.2 Å thick, with its lowest 58% of atoms held and N outermost. In rev-vdW-DF2 it had the lowest surface energy of 12 endings with the film's own formula, of 4 low-index faces that aren't polar, each in its smallest cell. In rev-vdW-DF2's tests of this slab with Cl, CO and an adatom, a finer k-mesh than the energies' moved an energy of adsorption by up to 0.02 eV (0.7%), a wider cell (where the site was the same) by 0.006 eV (0.3%), and more held layers by 0.03 eV (1.1%), where the percentages are of those energies' mean size. Vibrations are taken on a rigid slab, so by the reduced mass the stretch of a bond to one of its N, other than H's, can be a quarter or more too low. The film is taken to be this form of the crystal, though it may grow in another, or be amorphous.", "method": "Plane-wave PAW DFT in our DFT code. rev-vdW-DF2 made the structures and vibrations, from starts that learned potentials proposed, and r²SCAN+rVV10, optB88-vdW and RPBE are single points on those structures. optB88-vdW is close kin to rev-vdW-DF2, so their agreement shows little, and RPBE has no dispersion, so it binds large fragments too weakly. A star marks what is adsorbed. Each fragment is alone in its cell on a clean face, where a film that grows is crowded and rough. Energies are electronic, with no zero-point energy unless they say so. The slab is Ta84N84, with its lowest 98 atoms held, in a cell of 1.96 nm² by 27.5 Å, with a dipole correction. Its k-mesh is 2×2 shifted for structures and 2×2 shifted for energies, which are extrapolated from a Gaussian smearing of 0.2 eV. Each energy had a search for lower electronic states. rev-vdW-DF2's also tested for a magnet, and the other methods have spin only where it found one. Wavenumbers are with the slab held still, so by the reduced mass the stretch of a bond to one of its atoms is too low, by up to about half where that atom is much the lighter. Reactants and products are each at their lowest found, and apart, from runs that aren't among those timed here. Atoms count as bonded within 1.22 times the sum of their covalent radii plus 0.1 Å, and hollows of different stacking aren't told apart.", "search": "The learned potential PET-MAD began 18 scans and 40 guesses with the bonds half made, and refined the lowest, which it also tried at 24 other places. Another learned potential climbed from 32 copies of the lowest tops. DFT tried 4 of the lowest paths, and a lower one may exist. Moves between sites and conformers are taken to be faster than the step. One calculator jumped between all these structures, which is the likely cause of any warning on its trajectory's energy.", "known_errors": ["Against 15 barriers of small molecules on Ru, Rh, Ir and NiAl, derived from measurements (three are those of functionals that match molecular beams, one of them RPBE), the mean absolute error was 0.41 eV (46% of the mean size) in rev-vdW-DF2, 0.50 (55%) in r²SCAN+rVV10, 0.35 (39%) in optB88-vdW and 0.16 (18%) in RPBE. On average rev-vdW-DF2 put the 7 from the gas 0.56 eV (77%) too low, the 5 splittings on the surface 0.29 eV (31%) too low and the 3 recombinations 0.28 eV (22%) too high. In rev-vdW-DF2, 29 differences between them of over 0.2 eV (0.87 on average) were 58% off, and 86% had the right sign. So rev-vdW-DF2 missed our pass mark (0.2 eV and 25%, with differences under 50% off and 85% right in sign). RPBE met it. Trends between faces are barely tested. No measured case had a halogen, a precursor or a large ligand, or was on Mo or a silicide.", "In all 26 whole reactions that were checked against tabulated enthalpies (of metal halides, carbonyls and RuO₄), all four methods put the way from the gaseous precursor to the film too far uphill, by a mean 1.6 to 1.9 eV a molecule (47% to 57% of the mean size). Their spread doesn't show this error, and how it's shared among the steps is unknown.", "A random 162 steps were searched again on PET-MAD alone, about three times as hard and from another seed. In rev-vdW-DF2 its top was over 0.1 eV lower (about 14% of a typical barrier) in 24, and that much higher in 11. Only 10 of the lower ones were converged saddles that lead to the products, and those were at most 0.5 eV lower.", "As a test of the program alone, VASP made r²SCAN+rVV10 single points on the same structures for 1099 steps of smaller fragments without spin. Its barriers differed from our DFT code's by a mean 0.004 eV (0.6% of their mean size), and by at most 0.03."], "outcome": "The top is a saddle that was converged on DFT's forces, with a negative curvature along its mode. DFT relaxations from its two sides gave the structures before and after it. Those could stop at 0.05 eV/Å, so either may be a shelf and no true minimum.", "top_above_the_reactants_eV": {"rev-vdW-DF2": 0.94, "r²SCAN+rVV10": 0.95, "optB88-vdW": 0.96, "RPBE": 0.96, "range": "0.02 eV, 2% of their mean size (0.02 eV without RPBE)"}, "reaction_energy_eV": {"rev-vdW-DF2": -0.82, "r²SCAN+rVV10": -0.88, "optB88-vdW": -0.88, "RPBE": -1.15, "range": "0.33 eV, 35% of their mean size (0.06 eV without RPBE)", "signs": "agree"}, "rates": {"about": "By transition-state theory, at kT/h over the highest in free energy of the top and the two sides, with no tunnelling, diffusion or count of equivalent paths. Where two fragments meet, a constant is per site, and is to be multiplied by both coverages. The adsorbate's atoms vibrate harmonically on a rigid slab, with imaginary modes and those under 50 cm⁻¹ raised to that, which understates the entropy of what is loosely bound.", "°C": [200, 300, 400], "forward": {"rev-vdW-DF2_zero_point_change_to_the_top_eV": -0.17, "rev-vdW-DF2_prefactor_over_the_top_at_300_°C_per_s": "2.1e+13", "log10_rate_constant_per_s": {"rev-vdW-DF2": [5.1, 6.6, 7.6], "r²SCAN+rVV10": [5.0, 6.5, 7.5], "optB88-vdW": [4.9, 6.4, 7.5], "RPBE": [4.9, 6.4, 7.5], "range": [0.2, 0.2, 0.1], "range_without_RPBE": [0.2, 0.2, 0.1]}}, "backward": {"rev-vdW-DF2_zero_point_change_to_the_top_eV": -0.06, "rev-vdW-DF2_prefactor_over_the_top_at_300_°C_per_s": "6.7e+12", "log10_rate_constant_per_s": {"rev-vdW-DF2": [-5.4, -2.1, 0.1], "r²SCAN+rVV10": [-6.1, -2.7, -0.4], "optB88-vdW": [-6.2, -2.8, -0.4], "RPBE": [-9.0, -5.2, -2.4], "range": [3.6, 3.1, 2.5], "range_without_RPBE": [0.8, 0.7, 0.5]}}}, "in_rev-vdW-DF2": {"apart": {"Ta(CH3O)4(NH)*": "Ta to 2 N and 4 Ta; O to 1 Ta (×3); N to 2 Ta", "Ta(CH3O)4N*": "Ta to 1 N and 2 Ta; O to 1 Ta (×2); N to 2 Ta", "H*": "H to 2 Ta"}, "along_the_path": {"before": {"eV_against_the_top_on_the_structures_mesh": -0.68, "parting_N22–H23_Å": 1.03, "bonded": "Ta to 2 N and 4 Ta; O to 2 Ta; O to 1 Ta; N to 2 Ta"}, "top": {"eV_against_the_top_on_the_structures_mesh": 0.0, "parting_N22–H23_Å": 1.44, "bonded": "Ta to 2 N and 4 Ta; O to 2 Ta; O to 1 Ta; N to 2 Ta; H to 1 Ta"}, "after": {"eV_against_the_top_on_the_structures_mesh": -0.83, "parting_N22–H23_Å": 2.36, "bonded": "Ta to 2 N and 4 Ta; O to 2 Ta; O to 1 Ta; N to 2 Ta; H to 3 Ta"}}, "at_the_top": {"bonds_to_the_slab_Å": {"Ta1–N(s)": [2.21, 2.29], "Ta1–Ta(s)": [2.91, 3.28, 3.41, 3.56], "O11–Ta(s)": [2.2, 2.33], "O21–Ta(s)": [2.12], "N22–Ta(s)": [2.09, 2.15], "H23–Ta(s)": [2.06]}, "own_bonds_Å": {"Ta1–O6": 1.92, "C2–O6": 1.4, "Ta1–O11": 2.35, "C7–O11": 1.44, "Ta1–O16": 1.93, "C12–O16": 1.4, "Ta1–O21": 2.22, "C17–O21": 1.43, "Ta1–N22": 2.08}, "bader_charge_e": -1.22, "bader_charges_e": {"Ta1": 2.65, "C2": 0.55, "O6": -1.11, "C7": 0.44, "O11": -1.19, "C12": 0.54, "O16": -1.09, "C17": 0.48, "O21": -1.16, "N22": -1.37}, "work_function_eV": {"clean": 4.27, "with_it": 3.82}, "d_band_centre_of_the_bonded_atoms_when_clean_eV": 0.92, "largest_move_of_a_slab_atom_Å": 0.19, "wavenumbers_cm-1": "1382i 56 69 87 89 96 104 116 122 129 150 153 154 170 180 196 218 240 247 277 283 304 316 333 406 432 469 490 510 532 612 932 975 1014 1076 1089 1116 1119 1131 1134 1135 1137 1139 1141 1146 1396 1405 1407 1409 1416 1419 1422 1430 1431 1432 1437 1447 2820 2872 2901 2918 2929 2936 2976 2978 2988 2990 3012 3030", "structure_Å": "Ta1 0.00 0.00 1.28; C2 0.55 -2.57 2.96; H3 1.58 -2.87 2.67; H4 0.40 -2.80 4.03; H5 -0.16 -3.19 2.38; O6 0.32 -1.21 2.74; C7 3.17 -0.20 1.97; H8 4.20 0.04 1.69; H9 2.83 0.50 2.74; H10 3.13 -1.23 2.38; O11 2.31 -0.10 0.82; C12 -2.30 0.92 3.09; H13 -3.13 0.85 2.36; H14 -2.28 -0.01 3.68; H15 -2.50 1.77 3.75; O16 -1.08 1.11 2.43; C17 0.88 2.98 2.38; H18 0.72 2.61 3.40; H19 -0.03 3.50 2.03; H20 1.73 3.67 2.34; O21 1.18 1.87 1.52; N22 -1.85 -0.63 0.57; H23 -1.81 -2.03 0.25; Ta(s) -0.87 -1.05 -1.29; Ta(s) 2.41 -1.54 -0.84; Ta(s) -1.31 2.26 -0.91; N(s) 0.17 0.82 -0.77; Ta(s) 2.11 1.89 -0.37; N(s) 0.57 -1.84 0.05; Ta(s) -3.52 0.03 -0.49"}}, "notes": ["Whatever has over nine atoms other than H is in a wider cell than the rest. Each energy is taken against its own cell's clean slab."], "run_times": ["a search for a fragment's poses with the learned potential PET-MAD (191 atoms): 2,889 s on 16 vCPUs (AMD EPYC).", "a search for a step's saddles with the learned potential PET-MAD (191 atoms): 2,503 s on 16 vCPUs (Intel Xeon).", "rev-vdW-DF2 search for a saddle and its ends in our DFT code, with the learned potential PET-MAD choosing the steps, 2 runs (191 atoms): 3,126 to 8,392 s each on 16 vCPUs (AMD EPYC).", "rev-vdW-DF2 relaxation of a slab in our DFT code (168 atoms): 202 s on 16 vCPUs (Intel Xeon).", "a run of our DFT code that needed more memory, 2 runs (168 to 191 atoms): 312 to 354 s each on 16 vCPUs (AMD EPYC).", "rev-vdW-DF2 single point on a slab in our DFT code, with a search for lower electronic states, 2 runs (168 to 191 atoms): 890 to 1,226 s each on 32 vCPUs (AMD EPYC, Intel Xeon).", "r²SCAN+rVV10 single point on a slab in our DFT code, with a search for lower electronic states, 2 runs (168 to 191 atoms): 758 to 1,000 s each on 16 vCPUs (AMD EPYC, Intel Xeon).", "optB88-vdW single point on a slab in our DFT code, with a search for lower electronic states, 2 runs (168 to 191 atoms): 232 to 496 s each on 16 vCPUs (AMD EPYC, Intel Xeon).", "RPBE single point on a slab in our DFT code, with a search for lower electronic states, 2 runs (168 to 191 atoms): 431 to 714 s each on 16 vCPUs (Intel Xeon).", "rev-vdW-DF2 single point on a slab in our DFT code, with a search for lower electronic states (168 atoms): 192 s on 16 vCPUs (AMD EPYC).", "searches for saddles and their ends with a learned potential, and not DFT (191 atoms): 32 s on one shared H100.", "rev-vdW-DF2 force constants of an adsorbate by finite differences in our DFT code, 4 runs (191 atoms): 3,686 to 10,442 s each on 16 vCPUs (AMD EPYC, Intel Xeon)."]}